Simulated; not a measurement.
{"formula": "Y6P5F", "space_group": "C2/m", "property": "plasma frequency and Fermi velocity", "method": {"name": "r²SCAN", "program": "The DFT code and BoltzTraP2 26.3.1", "known_error": "In our tests on 28 metals, its plasma frequencies missed the measured ones by 13% in the median and were mostly too high, most of all in the magnets Fe and FeSn, at 1.7 and 2.6 times the measured."}, "notes": ["BoltzTraP2 interpolated the bands from 222 irreducible k-points. The sums over the Fermi surface are at 300 K, without spin–orbit coupling. The plasma frequency is Drude's, unscreened. All electrons are taken to have one mean free path λ, which isn't calculated. Correlations that make electrons heavier are left out."], "values": {"plasma_frequency_eV": 3.51, "rms_fermi_velocity_1e5_m_per_s": 6.29, "resistivity_times_mean_free_path_1e-16_ohm_m2": 25.7, "lowest_plasma_frequency_eV": 3.25, "highest_plasma_frequency_eV": 3.7, "resistivity_times_mean_free_path_along_best_axis_1e-16_ohm_m2": 23.6, "resistivity_times_mean_free_path_along_worst_axis_1e-16_ohm_m2": 29.0}, "structure": {"cell": {"a": 6.865, "b": 11.882, "c": 6.865, "beta": 109.4}, "sites": [["Y", "4i", 0.2437, 0, 0.7559], ["Y", "8j", 0.2446, 0.1707, 0.2461], ["P", "2a", 0, 0, 0], ["P", "4g", 0, 0.3351, 0], ["P", "4h", 0, 0.1669, 0.5], ["F", "2d", 0, 0.5, 0.5]], "relaxed_in": "r²SCAN", "starting_structure": "a calculated one from the Alexandria database"}, "ground_state": {"method": "r²SCAN", "program": "dft", "energy_above_hull_meV_per_atom": 48, "magnetic_order": "none"}, "notes_on_the_results": {"notes": ["The plasma frequency is 3.70 eV along b, 3.58 at 3° from [10−1] and 3.25 at 3° from [101], with a root mean square of 3.51. On their own k-mesh, these sums have 0.26 states per eV and atom at the Fermi level.", "The resistivity times λ is 23.6 × 10⁻¹⁶ Ω m² along b, 25.2 at 11° from [10−1] and 29.0 at 11° from [101], with a harmonic mean of 25.7."]}, "run_times": {"this_property": ["r²SCAN single point with band energies, 3 runs (12 atoms, 192 k-points): from 9 s (bands at 86 k-points) to 26 s (bands at 320 k-points) on 16 vCPUs (AMD EPYC), summing to 50 s.", "BoltzTraP2, band interpolation and Boltzmann transport, 2 runs (12 atoms): 4 s (3 bands, 86 irreducible k-points) and 5 s (4 bands, 222 irreducible k-points) on 4 vCPUs (AMD EPYC).", "Together these used 14 vCPU-minutes."]}}